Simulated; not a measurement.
{"formula": "Zr6CON2", "space_group": "R3", "property": "optical response and colour of a metal", "method": {"name": "r²SCAN", "program": "dft", "known_error": "In our tests on 21 metals, its reflectance near 633 nm missed the measured one by 4 percentage points in the median, but by 19 to 28 in copper, TiN and AuAl₂, and in an earlier test by 38 in VN."}, "notes": ["The spectrum is that of independent particles, without local fields or spin–orbit coupling. The free electrons' damping isn't calculated, but taken as 0.1 eV. The transitions between bands are smeared by 0.1 eV, and their lifetimes, which would smooth peaks and dips, are left out.", "A reflectance is a flat surface's at normal incidence, and the colour is that of its mirror reflection in daylight. They and ε are means over polarisations. The film is free-standing and has that mean ε, and the sunlight is AM1.5G. The sphere is far smaller than the wavelength, and a value for a range is a mean over photon energy. The dip is the lowest clear local minimum from 390 to 750 nm, and its place is only rough.", "The lowest plasmon is taken as the first energy at which ε₁ rises through zero with an ε₂ under 2, or under 5 if that zero is sharp. The strongest peak of energy loss can lie far higher. Over 8 eV ε₁ often grazes zero, so the plasmon can be many eV wide, and another zero could have counted. Its energy hasn't been tested against measurement."], "values": {"unscreened_plasma_energy_of_free_electrons_eV": 2.73, "least_unscreened_plasma_energy_over_polarisations_eV": 2.5, "polarisation_of_plasmon_and_onset": "along c", "lowest_plasmon_eV": 16.64, "interband_onset_eV": null, "reflectance_percent": {"450 nm": 39, "550 nm": 40, "633 nm": 46, "650 nm": 46}, "permittivity_at_633_nm": {"ε1": 1.2, "ε2": 14}, "dip_in_reflectance": {"wavelength_nm": 430, "reflectance_percent": 38}, "interband_ε2": {"0.5 eV": 64, "0.75 eV": 39, "1 eV": 30, "1.25 eV": 23, "1.5 eV": 17, "2 eV": 13, "3 eV": 11, "5 eV": 8.9}, "colour_CIELAB": {"L*": 70, "a*": 4, "b*": 2, "C*": 5}, "sunlight_absorbed_by_an_opaque_piece_percent": 49, "daylight_through_a_10_nm_film_percent": 37, "width_of_hyperbolic_range_eV": 0.0, "absorption_of_a_small_sphere_in_water_um2_per_um3": {"400 to 700 nm": 16, "700 to 1350 nm": 6.8}, "mean_interband_ε2_from_800_to_2500_nm": 32}, "structure": {"cell": {"a": 5.674, "c": 15.788}, "sites": [["Zr", "9b", 0.0035, 0.3266, 0], ["Zr", "9b", 0.0039, 0.6754, 0.4977], ["C", "3a", 0, 0, 0.088], ["O", "3a", 0, 0, 0.5868], ["N", "3a", 0, 0, 0.4116], ["N", "3a", 0, 0, 0.9106]], "relaxed_in": "r²SCAN", "starting_structure": "a calculated one from the Alexandria database"}, "ground_state": {"method": "r²SCAN", "program": "dft", "energy_above_hull_meV_per_atom": 70, "magnetic_order": "none"}, "notes_on_the_results": {"notes": ["The free electrons' plasma energy is 2.73 eV (2.5 across c and 3.1 along c). The plasmon is given for light polarised along c, where the crystal conducts best. That polarisation's ε₁ first rises through zero at 0.33 eV, but with an ε₂ of 114 that is too damped to count as a plasmon. The lowest zero that is sharp, or has little loss, is the plasmon at 16.64 eV.", "For light polarised along c, the ε₂ of the transitions between bands is already over 1 at 0.3 eV, the lowest energy that is looked at, so no onset is given. A clear window, in which it stays under 1 just above the plasmon, is looked for only where the plasmon lies under 5 eV.", "At 633 nm, by axis, ε is 1.8 + 14i across c and −0.12 + 13i along c.", "The absorption of a small sphere of it in water has no strong, clear peak between 0.5 and 5 eV, but rises to 44 μm² per μm³ by 5 eV. The sphere's plasmon needs ε₁ near −3.5 and a small ε₂.", "From 3.17 eV to 4.06 eV, ε₁ is negative for one polarisation and positive for another, and that is the widest of several such stretches. But to count as hyperbolic it has to be larger in size than ε₂ in both, and no such range is 0.05 eV wide. Within that stretch it comes nearest at 3.40 eV, where ε is 3.8 + 12i across c and −1.9 + 11i along c."]}, "run_times": {"this_property": ["r²SCAN single point with independent-particle optics (10 atoms, 432 k-points, 123 bands, k·p interpolation between the k-points): 1.7 min on 4 vCPUs (AMD EPYC)."]}}